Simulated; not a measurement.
{"formula": "Si2As2O7", "space_group": "P-1", "property": "refractive index and optical absorption", "method": {"name": "r²SCAN+rVV10 by independent particles, moved to HSE06's gap, without excitons, local fields, phonons or spin–orbit coupling", "program": "dft", "known_error": "In our tests on 54 crystals with direct gaps over 1.2 eV, it missed the refractive index measured below the gap by 3% on average, while Abbe numbers were about a quarter too high, and absorption near the edge was often only half the measured."}, "notes": ["Local fields would lower the index and the absorption most for light polarised perpendicular to its layers. In our tests on four layered semiconductors, that index less the one within the layers was 0.2 to 0.6 too high, so a large birefringence may be half the real one, and a small one many times too small or of the wrong sign.", "The onsets share the error of HSE06's gap. In our tests on 19 crystals other than halides to which it gave over 6 eV, HSE06 missed the measured gap, mostly an edge of absorption, by 0.65 eV on average, and was usually too narrow.", "Coordinates of k are in the reciprocal axes of the conventional cell.", "The remaining notes are on the crystal's structure and ground state.", "The gap in r²SCAN+rVV10 is typically 20 to 30% too narrow, by our tests."], "caution": "The crystal's structure or ground state is in some doubt; see the notes after the results.", "structure": {"cell": {"a": 7.09, "b": 7.021, "c": 12.782, "alpha": 90.12, "beta": 98.9, "gamma": 92.16}, "sites": [["Si", "2i", -0.018, 0.2951, 0.1278], ["Si", "2i", 0.2431, 0.8419, 0.6168], ["Si", "2i", 0.3637, 0.7145, 0.4023], ["Si", "2i", 0.4082, 0.8251, 0.1886], ["As", "2i", -0.0056, 0.7515, 0.1119], ["As", "2i", 0.1945, 0.2832, 0.3657], ["As", "2i", 0.2402, 0.3091, 0.6655], ["As", "2i", 0.4401, 0.7531, 0.8479], ["O", "2i", -0.0473, 0.2868, 0.3903], ["O", "2i", 0.089, 0.4881, 0.8819], ["O", "2i", 0.0706, 0.2217, 0.0257], ["O", "2i", 0.2064, 0.8352, 0.8567], ["O", "2i", 0.1998, 0.0611, 0.64], ["O", "2i", 0.1532, 0.2647, 0.2254], ["O", "2i", 0.2135, 0.5377, 0.371], ["O", "2i", 0.2421, 0.7011, 0.1127], ["O", "2i", 0.3213, 0.8281, 0.5048], ["O", "2i", 0.3401, 0.8632, 0.3033], ["O", "2i", 0.4073, 0.7534, 0.7053], ["O", "2i", 0.4, 0.2988, 0.7883], ["O", "2i", 0.4158, 0.3552, 0.5804], ["O", "2i", 0.5545, -0.0204, 0.8716]], "relaxed_in": "r²SCAN+rVV10", "starting_structure": "a calculated one from the Materials Project"}, "values": {"refractive_index_at_long_wavelengths": 1.7, "electronic_permittivity": 2.88, "refractive_index_at_589_nm": 1.72, "refractive_index_at_589_nm_by_polarisation": {"at 34° from b": 1.68, "at 21° from c": 1.73, "at 32° from a": 1.75}, "birefringence_at_long_wavelengths": 0.059, "birefringence_at_589_nm": 0.064, "abbe_number": 47, "onset_of_direct_absorption_at_1_per_μm_eV": 6.19, "onset_above_band_gap_eV": 0.18, "onset_of_direct_absorption_at_10_per_μm_eV": 6.67, "direct_absorption_at_589_nm_per_μm": 0, "efficiency_of_an_ideal_solar_cell_0.5_μm_thick_by_direct_absorption_percent": 0.0}, "ground_state": {"method": "r²SCAN+rVV10", "program": "dft", "energy_above_hull_meV_per_atom": 56, "magnetic_order": "none"}, "notes_on_the_results": {"notes": ["Every transition is moved up by 0.98 eV, which makes the least direct gap 6.02 eV, as in HSE06. That is also its band gap.", "The transition across r²SCAN+rVV10's least direct gap, at the zone-boundary point k = (−0.5, 0.5, 0.5), is forbidden or nearly so: its Kane energy 2|p|²/m is under 0.01 eV. The first transition at that point whose mean Kane energy is 1 eV or more lies 0.74 eV higher.", "Some polarisation reaches 1 per μm at 6.08 eV, and at 6.29 eV all of them do, a spread of 0.22 eV. The first polarisation lies at 43° from a and the last at 26° from b, 82° apart.", "Up to 13 eV, the mean ε₂, smoothed by 0.1 eV, has peaks of 2.9 at 8.0 eV and 2.9 at 9.3 eV.", "The remaining notes are on the crystal's structure and ground state.", "The crystal's relaxation moved far from the starting structure."]}, "run_times": {"this_property": ["HSE06 single point with band energies (44 atoms, 12 k-points, bands at 7 k-points): 57 s on 32 vCPUs (Intel Xeon).", "r²SCAN+rVV10 single point with independent-particle optics (44 atoms, 32 k-points, 293 bands, k·p interpolation between the k-points): 89 s on 16 vCPUs (Intel Xeon).", "r²SCAN+rVV10 single point with independent-particle optics (44 atoms, 32 k-points, 1 k-point for the optics, 84 empty bands): 75 s on 16 vCPUs (Intel Xeon).", "Together these used 74 vCPU-minutes."]}}